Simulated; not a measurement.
{"formula": "Hf2ZrMn", "space_group": "Cmcm", "property": "relaxed structure and formation energy", "method": {"name": "r²SCAN", "program": "dft", "known_error": "On magnetic metals in our tests, it missed measured formation enthalpies by 0.08 eV per atom and volumes by 2% on average. Its competing phases and elements may have used any of our builds. Put on one zero, their energies agreed within 0.13 meV per atom in nine of ten, but about one magnetic run in fifty ended in another state."}, "notes": ["A learned potential took the relaxation's first steps, and DFT finished it. No distortion of lower symmetry was looked for, except any that an order of spins or orbitals brings, so the crystal may be unstable against one.", "The values with spin–orbit coupling rest on a further run, with no atom moved and the spins started along c. All the others leave it out.", "The hull is built from a list of measured and predicted phases of these elements, in the same method. Most of those were relaxed by a learned potential and then loosely by DFT, which in a few left the potential's cell as it was.", "In our tests the cohesive energies of 22 transition metals missed by 0.4 eV per atom on average, and a compound carries its elements' errors in proportion.", "The states at the Fermi level are averaged over about 0.1 eV.", "The formation energy is relative to hcp Hf, ω-Zr (lower in r²SCAN than its usual form) and antiferromagnetic δ-Mn (lower in r²SCAN than its usual form).", "Our list of phases has no other structure of this formula, so none was compared.", "r²SCAN can give a metal moments that are too large, or that the real one lacks, and can choose the wrong order."], "caution": "Some of these results are doubtful; see the notes after them.", "values": {"formation_energy_eV_per_atom": 0.012, "energy_above_hull_meV_per_atom": 95, "cohesive_energy_eV_per_atom": 5.4, "band_gap_eV": 0.0, "states_at_fermi_level_per_eV_per_atom": 0.69, "unenhanced_sommerfeld_coefficient_mJ_per_K2_per_mol_of_atoms": 1.63, "density_g_per_cm3": 10.13, "volume_Å3_per_atom": 20.61, "magnetic_order": "antiferromagnetic", "kind_of_order_is_decided_in_this_method": true, "net_moment_μB_per_formula_unit": 0.0, "formation_energy_with_spin_orbit_eV_per_atom": 0.008, "band_gap_with_spin_orbit_eV": 0.0, "states_at_fermi_level_with_spin_orbit_per_eV_per_atom": 0.72, "dimensions_of_bonding": 3, "is_polar": false, "nearest_neighbours_Å": {"Hf–Mn": 2.78, "Zr–Mn": 2.9}, "neighbours": {"Hf": "3 Mn (2 at 2.78 and 1 at 2.98 Å), 5 Hf (1 at 3.12, 2 at 3.19 and 2 at 3.20 Å) and 4 Zr (2 at 3.21 and 2 at 3.23 Å) [anticuboctahedron]", "Zr": "3 Mn (2 at 2.90 and 1 at 3.29 Å), 2 Zr at 3.20 Å and 8 Hf (4 at 3.21 and 4 at 3.23 Å)", "Mn": "6 Hf (4 at 2.78 and 2 at 2.98 Å), 3 Zr (2 at 2.90 and 1 at 3.29 Å) and 2 Mn at 3.20 Å"}, "lowest_mixture_of_other_formulas": [{"formula": "HfMn2", "space_group": "P6_3/mmc", "share_of_atoms": 0.375, "formation_energy_eV_per_atom": -0.192, "structure_is_from": "the Materials Project"}, {"formula": "HfZr2", "space_group": "P6/mmm", "share_of_atoms": 0.375, "formation_energy_eV_per_atom": -0.03, "structure_is_from": "OQMD"}, {"formula": "Hf", "share_of_atoms": 0.25}], "energy_above_that_mixture_meV_per_atom": 95}, "structure": {"cell": {"a": 3.197, "b": 11.41, "c": 9.04}, "sites": [["Hf", "8f", 0, 0.1331, 0.0399], ["Zr", "4c", 0, 0.455, 0.25], ["Mn", "4c", 0, 0.743, 0.25]], "relaxed_in": "r²SCAN", "before_relaxation": {"source": "a calculated one from the Alexandria database", "space_group": "Cmcm", "cell": {"a": 3.308, "b": 10.997, "c": 8.657}, "sites": [["Hf", "8f", 0, 0.1401, 0.06], ["Zr", "4c", 0, 0.4365, 0.25], ["Mn", "4c", 0, 0.7473, 0.25]]}}, "notes_on_the_results": {"notes": ["Against the structure on which the magnetic orders were first compared, the lowest one's relaxation strains the crystal by up to 1.9%."]}, "run_times": {"relaxation_and_ground_state": ["The learned potential PET-OMat, first guess at the structure, which DFT may not use (8 atoms): 6 s on 4 vCPUs (AMD EPYC).", "r²SCAN single point, 11 runs (8 atoms): from 14 s (288 k-points, light settings) to 67 s (288 k-points, spin-polarised, light settings) on 4 vCPUs (AMD EPYC), summing to 6.8 min.", "r²SCAN single point, 25 runs (spin-polarised): from 19 s (16 atoms, 144 k-points, light settings) to 79 s (32 atoms, 72 k-points, light settings) on 16 vCPUs (AMD EPYC), summing to 16 min.", "r²SCAN relaxation, 9 runs: from 13 s (8 atoms, 288 k-points, 6 steps) to 93 s (8 atoms, 288 k-points, spin-polarised, 13 steps) on 16 vCPUs (AMD EPYC), summing to 6.0 min.", "r²SCAN single point with band energies (8 atoms, 640 k-points, bands at 274 k-points, spin-polarised): 53 s on 16 vCPUs (AMD EPYC).", "r²SCAN single point with density of states (8 atoms, 108 k-points, 864-point k-mesh for the density of states, spin-polarised): 21 s on 16 vCPUs (AMD EPYC).", "r²SCAN+SOC single point with density of states (8 atoms, 108 k-points, 864-point k-mesh for the density of states): 94 s on 16 vCPUs (AMD EPYC).", "Together these used 7.1 vCPU-hours."]}}